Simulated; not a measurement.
{"series": "A free film of wurtzite (P6₃mc) GaN with (11-20) faces, at its crystal's own lattice, bare", "what_changes": "the thickness", "about": "These values are gathered from the members' own records, and the series may have further members that aren't given here. A pair of members is compared in the methods that have both. The methods disagree on it if two put it in opposite orders, each by more than any stated margin, and it's otherwise too close to tell if one is within that margin. Signs are counted likewise. A percentage is null where the mean size is within the margin. Agreement between methods doesn't show that they're right.", "quantities": [{"quantity": "the mean surface energy of its two faces, in J/m²", "methods_and_checks": ["Single points, in VASP unless another code is named, on r²SCAN+rVV10 structures that the learned potential PET-MAD searched, at 0 K with static nuclei. One-shot HSE06 is HSE06's energy and levels on r²SCAN+rVV10's orbitals, without self-consistency. r²SCAN+rVV10's bare surface energies, as means over Wulff shapes, against 17 measured on oxides, nearly all by calorimetry on powders: 28% off on average (our mark is 25%), and 7 are too large in size; the changes between them are 79% off (mark 50%), and 37 of 49 go the right way. This missed our marks. The measurements disagree too: monoclinic ZrO2 has 3.45 J/m² by its heat of solution (Radha et al., 2009), and 1.93 by that of adsorbing water (Drazin and Castro, 2015). r²SCAN+rVV10's shifts of the outer atoms, against 18 from diffraction on TiO2, Al2O3, MgO and ZnO: 64% off on average (our mark is 40%), and 12 are too large in size; 16 of 18 have the right sign. This missed our marks. A search with twice the effort, from another seed, found a lower form, by over 0.02 J/m², in 0 of 40 bare films that keep their phase. The largest gain was 0.00 J/m², or 0% of their mean surface energy. The records give the forms so found, but a film with no such start may have missed as much."], "members": [{"member": "3 layers", "r²SCAN+rVV10": 2.26, "r²SCAN": 2.051, "PBEsol": 1.955, "LDA": 2.145, "one-shot HSE06": 1.969, "HSE06": 1.962}, {"member": "5 layers", "r²SCAN+rVV10": 2.193, "r²SCAN": 1.971, "PBEsol": 1.872, "LDA": 2.051, "one-shot HSE06": 1.881, "HSE06": 1.876}, {"member": "7 layers", "r²SCAN+rVV10": 2.191, "r²SCAN": 1.965, "PBEsol": 1.865, "LDA": 2.042, "one-shot HSE06": 1.875}, {"member": "8 layers", "r²SCAN+rVV10": 2.191, "r²SCAN": 1.964, "PBEsol": 1.864, "LDA": 2.041, "one-shot HSE06": 1.874}, {"member": "10 layers", "r²SCAN+rVV10": 2.192, "r²SCAN": 1.963, "PBEsol": 1.864, "LDA": 2.041, "one-shot HSE06": 1.874}, {"member": "11 layers", "r²SCAN+rVV10": 2.192, "r²SCAN": 1.963, "PBEsol": 1.864, "LDA": 2.04, "one-shot HSE06": 1.875}, {"member": "16 layers", "r²SCAN+rVV10": 2.192, "r²SCAN": 1.964, "PBEsol": 1.863, "LDA": 2.037, "one-shot HSE06": 1.873}], "agreement": {"margin": 0.02, "all methods": {"on_each_member's_sign": {"agree": 7, "disagree": 0}, "on_each_pair's_order": {"agree": 6, "disagree": 0, "too_close_to_tell": 15}}, "r²SCAN against r²SCAN+rVV10": {"on_each_member's_sign": {"agree": 7, "disagree": 0}, "on_each_pair's_order": {"agree": 6, "disagree": 0, "too_close_to_tell": 15}, "mean_difference": -0.224, "mean_absolute_difference_as_percent_of_the_mean_size": 10.2, "mean_absolute_difference_in_changes_between_members_as_percent_of_their_mean_size": 36.0}, "PBEsol against r²SCAN+rVV10": {"on_each_member's_sign": {"agree": 7, "disagree": 0}, "on_each_pair's_order": {"agree": 6, "disagree": 0, "too_close_to_tell": 15}, "mean_difference": -0.323, "mean_absolute_difference_as_percent_of_the_mean_size": 14.7, "mean_absolute_difference_in_changes_between_members_as_percent_of_their_mean_size": 41.7}, "LDA against r²SCAN+rVV10": {"on_each_member's_sign": {"agree": 7, "disagree": 0}, "on_each_pair's_order": {"agree": 6, "disagree": 0, "too_close_to_tell": 15}, "mean_difference": -0.145, "mean_absolute_difference_as_percent_of_the_mean_size": 6.6, "mean_absolute_difference_in_changes_between_members_as_percent_of_their_mean_size": 67.3}, "one-shot HSE06 against r²SCAN+rVV10": {"on_each_member's_sign": {"agree": 7, "disagree": 0}, "on_each_pair's_order": {"agree": 6, "disagree": 0, "too_close_to_tell": 15}, "mean_difference": -0.313, "mean_absolute_difference_as_percent_of_the_mean_size": 14.2, "mean_absolute_difference_in_changes_between_members_as_percent_of_their_mean_size": 46.0}, "HSE06 against r²SCAN+rVV10": {"on_each_member's_sign": {"agree": 2, "disagree": 0}, "on_each_pair's_order": {"agree": 1, "disagree": 0}, "mean_difference": -0.307, "mean_absolute_difference_as_percent_of_the_mean_size": 13.8, "mean_absolute_difference_in_changes_between_members_as_percent_of_their_mean_size": 28.4}}}, {"quantity": "the film's energy over the compound's usual crystal, in meV per cation", "methods_and_checks": ["Single points, in VASP unless another code is named, on r²SCAN+rVV10 structures that the learned potential PET-MAD searched, at 0 K with static nuclei. One-shot HSE06 is HSE06's energy and levels on r²SCAN+rVV10's orbitals, without self-consistency. r²SCAN+rVV10's bare surface energies, as means over Wulff shapes, against 17 measured on oxides, nearly all by calorimetry on powders: 28% off on average (our mark is 25%), and 7 are too large in size; the changes between them are 79% off (mark 50%), and 37 of 49 go the right way. This missed our marks. The measurements disagree too: monoclinic ZrO2 has 3.45 J/m² by its heat of solution (Radha et al., 2009), and 1.93 by that of adsorbing water (Drazin and Castro, 2015). r²SCAN+rVV10's shifts of the outer atoms, against 18 from diffraction on TiO2, Al2O3, MgO and ZnO: 64% off on average (our mark is 40%), and 12 are too large in size; 16 of 18 have the right sign. This missed our marks. A search with twice the effort, from another seed, found a lower form, by over 0.02 J/m², in 0 of 40 bare films that keep their phase. The largest gain was 0.00 J/m², or 0% of their mean surface energy. The records give the forms so found, but a film with no such start may have missed as much."], "members": [{"member": "3 layers", "r²SCAN+rVV10": 1345.8, "r²SCAN": 1221.0, "PBEsol": 1163.8, "LDA": 1277.2, "one-shot HSE06": 1172.1, "HSE06": 1168.4}, {"member": "5 layers", "r²SCAN+rVV10": 783.4, "r²SCAN": 704.0, "PBEsol": 668.7, "LDA": 732.9, "one-shot HSE06": 672.0, "HSE06": 670.0}, {"member": "7 layers", "r²SCAN+rVV10": 559.1, "r²SCAN": 501.3, "PBEsol": 475.9, "LDA": 521.1, "one-shot HSE06": 478.5}, {"member": "8 layers", "r²SCAN+rVV10": 489.2, "r²SCAN": 438.4, "PBEsol": 416.2, "LDA": 455.8, "one-shot HSE06": 418.4}, {"member": "10 layers", "r²SCAN+rVV10": 391.5, "r²SCAN": 350.7, "PBEsol": 333.0, "LDA": 364.6, "one-shot HSE06": 334.8}, {"member": "11 layers", "r²SCAN+rVV10": 355.9, "r²SCAN": 318.8, "PBEsol": 302.7, "LDA": 331.2, "one-shot HSE06": 304.4}, {"member": "16 layers", "r²SCAN+rVV10": 244.7, "r²SCAN": 219.2, "PBEsol": 208.0, "LDA": 227.4, "one-shot HSE06": 209.1}], "agreement": {"margin": 3.0, "all methods": {"on_each_member's_sign": {"agree": 7, "disagree": 0}, "on_each_pair's_order": {"agree": 21, "disagree": 0}}, "r²SCAN against r²SCAN+rVV10": {"on_each_member's_sign": {"agree": 7, "disagree": 0}, "on_each_pair's_order": {"agree": 21, "disagree": 0}, "mean_difference": -59.5, "mean_absolute_difference_as_percent_of_the_mean_size": 10.0, "mean_absolute_difference_in_changes_between_members_as_percent_of_their_mean_size": 9.2}, "PBEsol against r²SCAN+rVV10": {"on_each_member's_sign": {"agree": 7, "disagree": 0}, "on_each_pair's_order": {"agree": 21, "disagree": 0}, "mean_difference": -85.9, "mean_absolute_difference_as_percent_of_the_mean_size": 14.4, "mean_absolute_difference_in_changes_between_members_as_percent_of_their_mean_size": 13.5}, "LDA against r²SCAN+rVV10": {"on_each_member's_sign": {"agree": 7, "disagree": 0}, "on_each_pair's_order": {"agree": 21, "disagree": 0}, "mean_difference": -37.1, "mean_absolute_difference_as_percent_of_the_mean_size": 6.2, "mean_absolute_difference_in_changes_between_members_as_percent_of_their_mean_size": 5.0}, "one-shot HSE06 against r²SCAN+rVV10": {"on_each_member's_sign": {"agree": 7, "disagree": 0}, "on_each_pair's_order": {"agree": 21, "disagree": 0}, "mean_difference": -82.9, "mean_absolute_difference_as_percent_of_the_mean_size": 13.9, "mean_absolute_difference_in_changes_between_members_as_percent_of_their_mean_size": 12.9}, "HSE06 against r²SCAN+rVV10": {"on_each_member's_sign": {"agree": 2, "disagree": 0}, "on_each_pair's_order": {"agree": 1, "disagree": 0}, "mean_difference": -145.0, "mean_absolute_difference_as_percent_of_the_mean_size": 13.7, "mean_absolute_difference_in_changes_between_members_as_percent_of_their_mean_size": 11.4}}}, {"quantity": "the film's gap, in eV", "methods_and_checks": ["Single points, in VASP unless another code is named, on r²SCAN+rVV10 structures that the learned potential PET-MAD searched, at 0 K with static nuclei. One-shot HSE06 is HSE06's energy and levels on r²SCAN+rVV10's orbitals, without self-consistency. The crystals' ionisation energies in HSE06, one-shot or self-consistent, against 9 from photoemission on oxides and GaN: 7% off on average (our mark is 10%), and 3 are too large in size; the changes between them are 71% off (mark 50%), and 24 of 27 go the right way. This missed our marks. A search with twice the effort, from another seed, found a lower form, by over 0.02 J/m², in 0 of 40 bare films that keep their phase. The largest gain was 0.00 J/m², or 0% of their mean surface energy. The records give the forms so found, but a film with no such start may have missed as much. One-shot gaps are wider than self-consistent ones by 10% in TiO2, 32% in CeO2, and within 5% of them in our other compounds that had both."], "members": [{"member": "3 layers", "r²SCAN+rVV10": 1.57, "one-shot HSE06": 2.46, "HSE06": 2.44}, {"member": "5 layers", "r²SCAN+rVV10": 2.03, "one-shot HSE06": 2.93, "HSE06": 2.93}, {"member": "7 layers", "r²SCAN+rVV10": 2.14, "one-shot HSE06": 3.01}, {"member": "8 layers", "r²SCAN+rVV10": 2.15, "one-shot HSE06": 3.03}, {"member": "10 layers", "r²SCAN+rVV10": 2.17, "one-shot HSE06": 3.05}, {"member": "11 layers", "r²SCAN+rVV10": 2.18, "one-shot HSE06": 3.06}, {"member": "16 layers", "r²SCAN+rVV10": 2.21, "one-shot HSE06": 3.09}], "agreement": {"margin": 0.05, "all methods": {"on_each_member's_sign": {"agree": 7, "disagree": 0}, "on_each_pair's_order": {"agree": 13, "disagree": 0, "too_close_to_tell": 8}}, "one-shot HSE06 against r²SCAN+rVV10": {"on_each_member's_sign": {"agree": 7, "disagree": 0}, "on_each_pair's_order": {"agree": 13, "disagree": 0, "too_close_to_tell": 8}, "mean_difference": 0.883, "mean_absolute_difference_as_percent_of_the_mean_size": 42.8, "mean_absolute_difference_in_changes_between_members_as_percent_of_their_mean_size": 4.9}, "HSE06 against r²SCAN+rVV10": {"on_each_member's_sign": {"agree": 2, "disagree": 0}, "on_each_pair's_order": {"agree": 1, "disagree": 0}, "mean_difference": 0.885, "mean_absolute_difference_as_percent_of_the_mean_size": 49.2, "mean_absolute_difference_in_changes_between_members_as_percent_of_their_mean_size": 6.5}}}, {"quantity": "the crystal's ionisation energy through the film's faces, as their mean, in eV", "methods_and_checks": ["Single points, in VASP unless another code is named, on r²SCAN+rVV10 structures that the learned potential PET-MAD searched, at 0 K with static nuclei. One-shot HSE06 is HSE06's energy and levels on r²SCAN+rVV10's orbitals, without self-consistency. The crystals' ionisation energies in HSE06, one-shot or self-consistent, against 9 from photoemission on oxides and GaN: 7% off on average (our mark is 10%), and 3 are too large in size; the changes between them are 71% off (mark 50%), and 24 of 27 go the right way. This missed our marks. A search with twice the effort, from another seed, found a lower form, by over 0.02 J/m², in 0 of 40 bare films that keep their phase. The largest gain was 0.00 J/m², or 0% of their mean surface energy. The records give the forms so found, but a film with no such start may have missed as much. One-shot gaps are wider than self-consistent ones by 10% in TiO2, 32% in CeO2, and within 5% of them in our other compounds that had both."], "members": [{"member": "3 layers", "r²SCAN+rVV10": 5.86, "one-shot HSE06": 6.4, "HSE06": 6.24}, {"member": "5 layers", "r²SCAN+rVV10": 6.2, "one-shot HSE06": 6.75, "HSE06": 6.6}, {"member": "7 layers", "r²SCAN+rVV10": 6.12, "one-shot HSE06": 6.66}, {"member": "8 layers", "r²SCAN+rVV10": 6.11, "one-shot HSE06": 6.66}, {"member": "10 layers", "r²SCAN+rVV10": 6.08, "one-shot HSE06": 6.62}, {"member": "11 layers", "r²SCAN+rVV10": 6.09, "one-shot HSE06": 6.64}, {"member": "16 layers", "r²SCAN+rVV10": 6.09, "one-shot HSE06": 6.64}], "agreement": {"margin": 0.05, "all methods": {"on_each_member's_sign": {"agree": 7, "disagree": 0}, "on_each_pair's_order": {"agree": 11, "disagree": 0, "too_close_to_tell": 10}}, "one-shot HSE06 against r²SCAN+rVV10": {"on_each_member's_sign": {"agree": 7, "disagree": 0}, "on_each_pair's_order": {"agree": 11, "disagree": 0, "too_close_to_tell": 10}, "mean_difference": 0.546, "mean_absolute_difference_as_percent_of_the_mean_size": 9.0, "mean_absolute_difference_in_changes_between_members_as_percent_of_their_mean_size": 5.4}, "HSE06 against r²SCAN+rVV10": {"on_each_member's_sign": {"agree": 2, "disagree": 0}, "on_each_pair's_order": {"agree": 1, "disagree": 0}, "mean_difference": 0.39, "mean_absolute_difference_as_percent_of_the_mean_size": 6.5, "mean_absolute_difference_in_changes_between_members_as_percent_of_their_mean_size": 5.9}}}, {"quantity": "the mean surface stress, in N/m", "methods_and_checks": ["Single points, in VASP unless another code is named, on r²SCAN+rVV10 structures that the learned potential PET-MAD searched, at 0 K with static nuclei. One-shot HSE06 is HSE06's energy and levels on r²SCAN+rVV10's orbitals, without self-consistency. It hasn't been checked against measurements. A search with twice the effort, from another seed, found a lower form, by over 0.02 J/m², in 0 of 40 bare films that keep their phase. The largest gain was 0.00 J/m², or 0% of their mean surface energy. The records give the forms so found, but a film with no such start may have missed as much."], "members": [{"member": "3 layers", "r²SCAN+rVV10": -0.07}, {"member": "5 layers", "r²SCAN+rVV10": -0.68}, {"member": "7 layers", "r²SCAN+rVV10": -0.76}, {"member": "8 layers", "r²SCAN+rVV10": -0.77}, {"member": "10 layers", "r²SCAN+rVV10": -0.79}, {"member": "11 layers", "r²SCAN+rVV10": -0.79}, {"member": "16 layers", "r²SCAN+rVV10": -0.87}]}, {"quantity": "the polar shift in the film's middle, as a percentage of the crystal's", "methods_and_checks": ["Single points, in VASP unless another code is named, on r²SCAN+rVV10 structures that the learned potential PET-MAD searched, at 0 K with static nuclei. One-shot HSE06 is HSE06's energy and levels on r²SCAN+rVV10's orbitals, without self-consistency. It hasn't been checked against measurements. A search with twice the effort, from another seed, found a lower form, by over 0.02 J/m², in 0 of 40 bare films that keep their phase. The largest gain was 0.00 J/m², or 0% of their mean surface energy. The records give the forms so found, but a film with no such start may have missed as much."], "members": [{"member": "3 layers", "r²SCAN+rVV10": 99.0}, {"member": "5 layers", "r²SCAN+rVV10": 100.0}, {"member": "7 layers", "r²SCAN+rVV10": 100.0}, {"member": "8 layers", "r²SCAN+rVV10": 100.0}, {"member": "10 layers", "r²SCAN+rVV10": 100.0}, {"member": "11 layers", "r²SCAN+rVV10": 100.0}, {"member": "16 layers", "r²SCAN+rVV10": 100.0}]}]}